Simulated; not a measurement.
{"formula": "Y2Pd3", "space_group": "Immm", "property": "plasma frequency and Fermi velocity", "method": {"name": "r²SCAN", "program": "The DFT code and BoltzTraP2 26.3.1", "known_error": "In our tests on 28 metals, its plasma frequencies missed the measured ones by 13% in the median and were mostly too high, most of all in the magnets Fe and FeSn, at 1.7 and 2.6 times the measured."}, "notes": ["BoltzTraP2 interpolated the bands from 356 irreducible k-points. The sums over the Fermi surface are at 300 K, without spin–orbit coupling. The plasma frequency is Drude's, unscreened. All electrons are taken to have one mean free path λ, which isn't calculated. Correlations that make electrons heavier are left out."], "structure": {"cell": {"a": 4.026, "b": 6.61, "c": 7.746}, "sites": [["Y", "4i", 0, 0, 0.2747], ["Pd", "2b", 0, 0.5, 0.5], ["Pd", "4g", 0, 0.2964, 0]], "relaxed_in": "r²SCAN", "starting_structure": "a calculated one from the Alexandria database"}, "values": {"plasma_frequency_eV": 4.29, "rms_fermi_velocity_1e5_m_per_s": 5.29, "resistivity_times_mean_free_path_1e-16_ohm_m2": 15.1, "lowest_plasma_frequency_eV": 4.09, "highest_plasma_frequency_eV": 4.51, "resistivity_times_mean_free_path_along_best_axis_1e-16_ohm_m2": 13.6, "resistivity_times_mean_free_path_along_worst_axis_1e-16_ohm_m2": 17.1}, "ground_state": {"method": "r²SCAN", "program": "dft", "energy_above_hull_meV_per_atom": 49, "magnetic_order": "none"}, "notes_on_the_results": {"notes": ["The plasma frequency is 4.51 eV along a, 4.25 along c and 4.09 along b, with a root mean square of 4.29. On their own k-mesh, these sums have 0.52 states per eV and atom at the Fermi level.", "The resistivity times λ is 13.6 × 10⁻¹⁶ Ω m² along a, 15.1 along b and 17.1 along c, with a harmonic mean of 15.1."]}, "run_times": {"this_property": ["r²SCAN single point with band energies, 3 runs (5 atoms, 500 k-points): from 12 s (bands at 120 k-points) to 18 s (bands at 320 k-points) on 4 vCPUs (AMD EPYC), summing to 45 s.", "BoltzTraP2, band interpolation and Boltzmann transport, 2 runs (5 atoms, 3 bands): 7 s (120 irreducible k-points) and 8 s (356 irreducible k-points) on 4 vCPUs (AMD EPYC).", "Together these used 4.0 vCPU-minutes."]}}